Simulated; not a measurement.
{"material": "NbZn3", "structure_type": "space group Pm-3m", "space_group": "Pm-3m (221)", "method": "Plane-wave PAW DFT, on a perfect, fully ordered crystal. r²SCAN, PBEsol and RPBE each relaxed it at 0 K within its space group, and searched its primitive cell for a lower electronic or magnetic state. Each keeps its own lattice. The main method is r²SCAN, whose lattice and moments any further method takes, with no such search. Spin–orbit coupling is left out unless it's named. The linearised Boltzmann equation was solved with harmonic phonons and their couplings from density-functional perturbation theory. It leaves out thermal expansion, anharmonicity, defects, and scattering by other electrons or by spins. A mean resistivity is that of the mean conductivity. A mean free path is the Fermi surface's ρλ over the resistivity, unless it's weighted by the current.", "lab_check": "This method missed its lab check. At room temperature the main method differed from the measured phonon-limited resistivities of 10 compounds by a factor of 1.6 on average (7 too low). Studies of one compound can differ by 70%. It differed from 16 less certain values, most of which include defects' resistance, by a factor of 1.9 on average (15 too low).", "conventional_cell_by_method": {"r²SCAN": {"a_A": 3.9013}, "PBEsol": {"a_A": 3.878}, "RPBE": {"a_A": 3.9755}}, "primitive_cell_in_r²SCAN": {"vectors_A": [[3.9013, 0.0, 0.0], [0.0, 3.9013, 0.0], [0.0, 0.0, 3.9013]], "fractional_sites": [["Nb", 0.0, 0.0, 0.0], ["Zn", 0.0, 0.5, 0.5], ["Zn", 0.5, 0.0, 0.5], ["Zn", 0.5, 0.5, 0.0]]}, "by_method": {"r²SCAN": {"resistivity_uohm_cm": {"295 K": 11.5, "373 K": 14.9, "673 K": 27.4}, "at_295_K": {"mean_free_path_nm": 13.0, "current_weighted_mean_free_path_nm": 14.0}, "on_the_0_K_Fermi_surface": {"electron_phonon_coupling": 0.189, "transport_coupling": 0.226, "log_mean_phonon_meV": 18.6, "squared_plasma_energy_eV2": 21.2}}, "PBEsol": {"resistivity_uohm_cm": {"295 K": 10.6, "373 K": 13.7, "673 K": 25.4}, "at_295_K": {"mean_free_path_nm": 13.8, "current_weighted_mean_free_path_nm": 14.7}, "on_the_0_K_Fermi_surface": {"electron_phonon_coupling": 0.174, "transport_coupling": 0.206, "log_mean_phonon_meV": 18.5, "squared_plasma_energy_eV2": 21.1}}, "RPBE": {"resistivity_uohm_cm": {"295 K": 12.4, "373 K": 16.0, "673 K": 29.4}, "at_295_K": {"mean_free_path_nm": 12.4, "current_weighted_mean_free_path_nm": 13.2}, "on_the_0_K_Fermi_surface": {"electron_phonon_coupling": 0.18, "transport_coupling": 0.217, "log_mean_phonon_meV": 17.5, "squared_plasma_energy_eV2": 18.9}}, "r²SCAN with spin–orbit coupling": {"resistivity_uohm_cm": {"295 K": 11.6, "373 K": 15.0, "673 K": 27.7}, "at_295_K": {"mean_free_path_nm": 13.0, "current_weighted_mean_free_path_nm": 13.9}, "on_the_0_K_Fermi_surface": {"electron_phonon_coupling": 0.189, "transport_coupling": 0.227, "log_mean_phonon_meV": 18.5, "squared_plasma_energy_eV2": 21.2}}}, "mean_resistivity_at_295_K": {"range_across_methods_as_percent_of_their_mean": 16.0, "over_copper's_in_the_same_functional": {"r²SCAN": 6.95, "PBEsol": 6.54, "RPBE": 6.64, "r²SCAN with spin–orbit coupling": 6.99}}, "convergence_in_r²SCAN_at_295_K": {"meshes": {"electrons": [16, 16, 16], "phonons": [4, 4, 4], "scattering": [16, 16, 16]}, "compared_with": "only a scattering mesh of half the divisions", "largest_change_of_the_resistivity_along_an_axis_percent": -0.3}, "run_times": ["r²SCAN relaxation of the crystal, with a search for lower electronic states, in the DFT code (4 atoms): 30 s on 32 vCPUs (Intel Xeon).", "PBEsol relaxation of the crystal, with a search for lower electronic states, in the DFT code (4 atoms): 16 s on 32 vCPUs (Intel Xeon).", "RPBE relaxation of the crystal, with a search for lower electronic states, in the DFT code (4 atoms): 20 s on 32 vCPUs (Intel Xeon).", "r²SCAN phonons and phonon-limited resistivity, in the DFT code, 2 runs (4 atoms): 287 to 294 s each on 32 vCPUs (AMD EPYC, Intel Xeon).", "PBEsol phonons and phonon-limited resistivity, in the DFT code, 2 runs (4 atoms): 216 to 259 s each on 32 vCPUs (Intel Xeon).", "RPBE phonons and phonon-limited resistivity, in the DFT code, 2 runs (4 atoms): 186 to 420 s each on 32 vCPUs (AMD EPYC, Intel Xeon).", "r²SCAN with spin–orbit coupling phonons and phonon-limited resistivity, in the DFT code, 2 runs (4 atoms): 1,737 to 1,963 s each on 32 vCPUs (AMD EPYC 9755, Intel Xeon)."]}